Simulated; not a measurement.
{"formula": "HfOSe", "space_group": "P2_13", "property": "dielectric response", "method": {"name": "r²SCAN perturbation theory, at 0 K", "program": "dft", "known_error": "In our tests against measurements, in r²SCAN, electronic permittivities over 5, in transition metals' compounds, were typically 16% too high (12 crystals), and static ones under 20 in those compounds were 13% off (10, mostly measured at room temperature)."}, "notes": ["The indices and the reflectance, at normal incidence, hold well below the gap and above the vibrations, and the polarisability is by Clausius and Mossotti's relation.", "Tensors have x along a and y in the plane of a and b, and a Born tensor is that of the atom at its site's listed position, with a row for each direction of the field.", "The listed frequencies are harmonic, at Γ and transverse, with each degenerate set given once. Stability away from Γ wasn't calculated.", "The static permittivity is for a cell that keeps its shape, so it leaves out any part from a piezoelectric strain.", "The values leave out spin–orbit coupling.", "The remaining notes are on the crystal's structure and ground state.", "The gap in r²SCAN is typically 20 to 30% too narrow, by our tests.", "With spin–orbit coupling a gap in r²SCAN is usually too narrow, so it needn't be nearer the real one than the gap without."], "caution": "Some of these results are doubtful; see the notes after them.", "structure": {"cell": {"a": 5.806}, "sites": [["Hf", "4a", 0.3269, 0.3269, 0.3269], ["O", "4a", 0.9002, 0.9002, 0.9002], ["Se", "4a", 0.5902, 0.5902, 0.5902]], "relaxed_in": "r²SCAN", "starting_structure": "a calculated one from the Alexandria database"}, "values": {"static_permittivity": 16.9, "electronic_permittivity": 7.56, "ionic_permittivity": 9.3, "refractive_index": 2.75, "principal_refractive_indices": [2.749, 2.749, 2.749], "birefringence": 0.0, "reflectance_below_the_gap": 0.218, "electronic_polarisability_Å3_per_formula_unit": 8.01, "static_permittivity_tensor": [[16.9, 0, 0], [0, 16.9, 0], [0, 0, 16.9]], "electronic_permittivity_tensor": [[7.56, 0, 0], [0, 7.56, 0], [0, 0, 7.56]], "born_charges_e": [{"site": "Hf", "mean": 5.14, "tensor": [[5.14, -0.02, -0.24], [-0.24, 5.14, -0.02], [-0.02, -0.24, 5.14]]}, {"site": "O", "mean": -3.16, "tensor": [[-3.16, 0.66, 0.57], [0.57, -3.16, 0.66], [0.66, 0.57, -3.16]]}, {"site": "Se", "mean": -1.98, "tensor": [[-1.98, 0.18, -0.06], [-0.06, -1.98, 0.18], [0.18, -0.06, -1.98]]}], "infrared_active_frequencies_cm-1": [121, 165, 172, 185, 206, 327, 470, 537], "permittivity_that_each_adds": [0.86, 2.14, 0.15, 1.4, 1.55, 0.33, 2.59, 0.27], "other_optical_frequencies_cm-1": [104, 117, 161, 196, 298, 460], "highest_polar_longitudinal_frequency_cm-1": 578}, "ground_state": {"method": "r²SCAN", "program": "dft", "energy_above_hull_meV_per_atom": 65, "magnetic_order": "none"}, "notes_on_the_results": {"notes": ["The k-mesh may be coarse for the vibrations. It wasn't refined further, since a small error in their forces would change the static permittivity by under 4%.", "Of the 9.30 that the ions add to the mean permittivity, 2.59 comes from the vibration at 470 cm⁻¹ (kinetic energy 96% O), 2.14 from that at 165 cm⁻¹ (78% Se and 19% Hf) and 1.55 from that at 206 cm⁻¹ (52% Se and 44% Hf). The lowest vibration that adds 0.1 or more is at 121 cm⁻¹ (85% Hf and 14% Se), and adds 0.86. The polar vibrations' mean frequency, weighted by what each adds and taken over inverse squares, is 199 cm⁻¹.", "The lowest optical vibration's kinetic energy is 97% Hf, and the highest one's 97% O."]}, "run_times": {"this_property": ["r²SCAN DFPT Γ-point phonons, permittivity and Born charges with their ground state (12 atoms, 54 k-points, further k-points of its own for the field's response): 50 s on 16 vCPUs (Intel Xeon)."]}}